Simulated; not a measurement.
{"material": "amorphous Y₃Al₅O₁₂", "nominal_atomic_percent": {"Al": 25.0, "O": 60.0, "Y": 15.0}, "how_its_cells_were_made": "The learned potential PET-MAD-S 1.6 cooled 6 melts of about 100 atoms (starting temperature 3500 to 4000 K) at 77 to 89 K/ps, with its pressure corrected to DFT's, to 45% of their starting temperature, and then to 300 K in a few ps. VASP, in r²SCAN+rVV10 without spin, then relaxed each glass's atoms and volume at 0 K. Springs kept the hot anions from pairing. So fast a quench leaves more disorder than a real glass has, and the composition may really crystallise or unmix.", "cell": "Number 2 of 6. One cell's values scatter about the glass's.", "atoms_in_the_cell": {"Al": 25, "O": 60, "Y": 15}, "structure": {"method": "A learned potential's quench, last relaxed in r²SCAN+rVV10 by our DFT code.", "cubic_cell_side_angstrom": 10.886, "positions_angstrom": {"Al": [[7.81, 0.55, 0.48], [0.38, 3.44, 1.27], [1.44, 8.34, 8.79], [5.27, 7.54, 0.75], [3.48, 3.45, 2.0], [5.34, 5.19, 9.55], [6.93, 3.51, 4.71], [9.39, 1.8, 3.01], [6.2, 6.04, 3.67], [3.69, 8.29, 6.67], [6.49, 0.48, 8.46], [4.02, 10.68, 4.78], [0.41, 6.66, 6.0], [9.82, 9.63, 4.53], [6.61, 9.69, 5.84], [9.67, 9.2, 10.29], [2.59, 4.98, 7.18], [10.65, 10.13, 2.07], [4.86, 10.31, 10.85], [9.89, 5.88, 0.03], [4.64, 2.3, 6.39], [2.36, 8.57, 0.93], [5.15, 5.47, 6.48], [1.89, 8.63, 3.97], [8.6, 7.23, 5.4]], "O": [[0.5, 5.08, 0.59], [0.58, 1.88, 5.45], [8.07, 7.25, 7.17], [1.64, 7.16, 4.84], [3.97, 4.11, 9.63], [2.03, 2.66, 1.27], [9.81, 7.64, 0.15], [6.2, 10.84, 1.05], [9.13, 0.39, 4.1], [6.81, 8.05, 0.1], [10.39, 10.47, 6.32], [2.0, 7.67, 10.32], [8.01, 1.81, 1.81], [3.59, 6.51, 7.03], [10.24, 8.01, 5.35], [5.99, 5.85, 8.07], [2.88, 3.47, 3.66], [1.16, 9.85, 0.98], [0.52, 7.35, 7.65], [4.02, 3.99, 6.66], [7.75, 6.74, 3.98], [4.65, 6.58, 10.32], [3.46, 0.99, 5.98], [6.51, 4.35, 3.24], [2.39, 7.81, 2.5], [10.62, 2.53, 10.81], [7.3, 0.02, 6.99], [1.67, 4.76, 8.63], [0.77, 9.98, 3.82], [6.72, 4.63, 6.0], [3.63, 0.66, 10.63], [9.57, 8.96, 2.83], [5.72, 10.41, 4.54], [5.43, 8.69, 6.75], [8.68, 5.53, 1.27], [9.45, 3.17, 7.14], [4.85, 6.1, 4.79], [3.61, 0.52, 3.24], [1.35, 5.0, 5.92], [5.57, 10.08, 9.25], [5.83, 6.89, 2.22], [5.03, 2.73, 1.5], [4.11, 8.91, 0.72], [8.14, 9.05, 5.31], [10.57, 3.32, 2.9], [6.56, 4.14, 10.19], [8.53, 2.81, 4.45], [7.26, 1.28, 9.85], [8.38, 9.27, 9.11], [3.35, 5.15, 1.66], [10.83, 0.99, 2.18], [3.19, 9.18, 5.12], [2.59, 9.19, 7.75], [9.5, 5.16, 9.37], [5.76, 2.25, 4.99], [1.2, 1.53, 8.64], [5.38, 1.79, 7.93], [9.66, 5.71, 5.86], [9.27, 10.41, 0.61], [0.17, 9.54, 9.2]], "Y": [[10.87, 3.42, 8.86], [7.31, 3.91, 1.26], [1.38, 0.91, 10.75], [5.73, 1.1, 2.89], [2.52, 5.54, 10.54], [8.21, 5.08, 7.63], [1.52, 0.34, 6.96], [8.15, 7.61, 1.85], [5.0, 2.35, 10.1], [10.53, 3.84, 5.13], [6.55, 8.1, 8.78], [1.66, 1.56, 3.55], [2.91, 5.72, 3.76], [8.99, 1.23, 6.11], [9.67, 8.82, 7.46]]}}, "density": {"method": "The volume that VASP's r²SCAN+rVV10 gave after the learned potential's quench.", "known_error": "It was 4% from the measured density (root mean square) in 45 oxide glasses and dense films.", "g_per_cm3": 3.82}, "thermal_conductivity": {"method": "Calculated by the harmonic theory of Allen and Feldman, in r²SCAN+rVV10 without spin, by our plane-wave PAW DFT code. That relaxed the cell's atoms again at its volume, to 0.003 eV/Å, and found its force constants by perturbation theory, at 500 eV and Γ. They were interpolated to 4×4×4 wavevectors, with the long-ranged forces of the Born charges. A mode's diffusivity sums its couplings to the others by the heat flux, and we gave that sum's delta function a Gaussian's standard deviation of 1.3 meV, which is four spacings of the lower half of the modes. The modes have Bose–Einstein statistics, and the structure is frozen at every temperature. Anharmonicity, the long free paths of sound waves, any electrons' heat and a film's interfaces are left out.", "known_error": "It usually reads low, and it failed its check on films. For about 55 bulk oxide glasses at room temperature, it gave a median 0.8 of the measured value, and 0.65 to 1.1 for eight in ten. About a quarter of those were measured as diffusivities, which we multiplied by our own heat capacities. For 19 oxide and nitride films the median was 0.8 too, but that range was 0.5 to 1.6, and it predicted the changes between one laboratory's films no better than assuming none. In–Zn and In–Ga–Zn oxides read 0.45 to 0.75, and no oxide of Hf or Zr could be checked. Other temperatures are nearly unchecked, and the cold values can be much lower still, as Si₃N₄'s was at 100 K.", "at_300_k_w_per_m_k": 0.974, "along_x_y_and_z_at_300_k_w_per_m_k": [0.96, 0.968, 0.995], "by_temperature_w_per_m_k": {"100 K": 0.438, "150 K": 0.639, "200 K": 0.787, "250 K": 0.896, "300 K": 0.974, "400 K": 1.07, "500 K": 1.13, "600 K": 1.17}}, "dielectric_response": {"method": "Perturbation theory in r²SCAN+rVV10 by our DFT code, on a shifted 2×2×2 mesh, with the ions' part from the harmonic modes at Γ. One soft mode can dominate that part in a cell.", "known_error": "These weren't themselves checked against measurements. In 356 oxide cells both constants were a median 2% above those of a method in VASP, whose static constant erred by about 25% against measured oxides. That one was 1.6 to 1.8 times too high for five of nine films with much La or Zr, and only 0.4 to 0.6 of the four highest measured constants, those of Nb₂O₅, SrTa₂O₆, LaLuO₃ and a bismuth borate.", "electronic_dielectric_constant": 3.11, "static_dielectric_constant": 9.69, "mean_born_charges_e": {"Al": 2.69, "O": -2.01, "Y": 3.57}}, "run_times": ["r²SCAN+rVV10 relaxation, perturbation theory with a field and Allen–Feldman sums in our DFT code (100 atoms): 472 s on 16 vCPUs (AMD EPYC)."]}